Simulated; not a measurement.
{"formula": "ZrAu2", "space_group": "I4/mmm", "property": "surface energy and work function", "of": {"face": "(1 0 1)", "terminations": ["half a plane of Au, with Zr at 1.10 Å beneath it as cut", "half a plane of Au, with Au at 1.11 Å beneath it as cut"]}, "method": {"name": "r²SCAN on a slab", "program": "dft", "known_error": "In our r²SCAN tests on four faces of Fe and Ni, work functions were 0.25 to 1.0 eV too low, and Fe's mean surface energy matched measurement; other magnets' are untested."}, "notes": ["The slab was started in the crystal's magnetic order, and no other was tried at the face.", "The surface stress is rough: in our test on one face of a metal, it went from 0.8 to 1.9 N/m with the mesh and the thickness.", "The cut leaves half of one plane on each side, and a face that ends in a whole plane can have very different values.", "The slab's two sides differ, so its energy and stress are their means, and any pair of numbers is in the order of the terminations.", "The slab is bare and stoichiometric. A learned potential (PET-OMat) chose its cut and starting positions, from which r²SCAN relaxed it, with its middle held. A reconstruction may have been missed, and no other thickness was tried.", "The values leave out spin–orbit coupling."], "caution": "The crystal's structure or ground state is in some doubt; see the notes after the results.", "values": {"mean_surface_energy_J_per_m2": 1.77, "work_function_eV": [4.28, 4.66], "mean_tensile_surface_stress_averaged_over_directions_N_per_m": 1.1, "outer_atoms_move_out_from_slab_middle_A": [{"Au": -0.12}, {"Au": -0.21}]}, "structure": {"cell": {"a": 3.572, "c": 8.819}, "sites": [["Zr", "2a", 0, 0, 0], ["Au", "4e", 0, 0, 0.3317]], "relaxed_in": "r²SCAN", "starting_structure": "a calculated one from the Materials Project", "slab": {"atoms": 48, "thickness_A": 13.2, "surface_cell": {"a": 7.14, "b": 9.52, "gamma": 90.0}}}, "ground_state": {"method": "r²SCAN", "program": "dft", "energy_above_hull_meV_per_atom": 0, "magnetic_order": "antiferromagnetic", "kind_of_order_is_decided_in_this_method": false}, "notes_on_the_results": {"notes": ["The cut breaks 26.5 Zr–Au (2.93 Å), 14.7 Au–Au (2.91 to 2.97 Å) and 5.9 Zr–Zr (3.57 Å) bonds per nm², for the two new faces together.", "Another cut of this face gives 1.8 J/m², as the mean of its two sides.", "Another cut of this face gives 1.8 J/m².", "The remaining notes are on the crystal's structure and ground state.", "The magnetic order is undecided, since the lowest states are too close to rank with confidence. DFT often gives a metal weak moments that the real one lacks, so this one's may not be real."]}, "run_times": {"this_property": ["The learned potential PET-OMat, first guess at the structure, which DFT may not use (6 atoms): 9 s on 4 vCPUs (AMD EPYC).", "The learned potential PET-OMat, screening and relaxations of candidate slabs, 3 runs (at most 96 atoms): from 14 s (1 face) to 68 s (12 faces) on 16 vCPUs (Intel Xeon), summing to 1.8 min.", "r²SCAN relaxation in a fixed cell, 6 runs (spin-polarised, cell with vacuum): from 49 s (12 atoms, 121 k-points, 6 steps) to 10 min (48 atoms, 24 k-points, 6 steps) on 16 vCPUs (AMD EPYC), summing to 17 min.", "r²SCAN single point, 9 runs (spin-polarised): from 13 s (6 atoms, 2,048 k-points) to 7.8 min (48 atoms, 48 k-points, cell with vacuum) on 16 vCPUs (AMD EPYC), summing to 15 min.", "Together these used 8.9 vCPU-hours.", "These runs were for 5 cuts of its faces together."]}}